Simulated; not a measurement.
{"formula": "NiCu3", "space_group": "Imm2", "property": "Bader charges", "method": {"name": "r²SCAN, with Bader's analysis of the density", "program": "our DFT code", "known_error": "In our tests on over 100 crystals, our DFT code's and VASP's mean charges of an element differed by 0.01 e in the median, and by about 0.3 e at most, in perchlorates, where our DFT code's match a calculation with all the electrons."}, "notes": ["A Bader charge is not an oxidation state: in a salt it's usually smaller, and in an alloy it also counts how the atoms share the space.", "Our own script averages the atoms' charges, and gives any maximum of the density on a bond between two like atoms of a non-metal or metalloid to those atoms.", "Electrons between the atoms, as in an electride, count as an atom's unless the density has a maximum there."], "values": {"mean_charges_e": {"Ni": -0.08, "Cu": 0.03}, "mean_basin_volumes_Å3": {"Ni": 11.4, "Cu": 11.1}}, "structure": {"cell": {"a": 2.499, "b": 8.241, "c": 4.329}, "sites": [["Ni", "2a", 0, 0, 0], ["Cu", "2b", 0, 0.5, 0.0012], ["Cu", "4d", 0, 0.2517, 0.6658]], "relaxed_in": "r²SCAN", "starting_structure": "a calculated one from the Alexandria database"}, "ground_state": {"method": "r²SCAN", "program": "our DFT code", "energy_above_hull_meV_per_atom": 39, "magnetic_order": "none"}, "notes_on_the_results": {"notes": ["The remaining notes are on the crystal's structure and ground state.", "Another structure of this formula, one built by analogy with a form of PdCu₃, in space group P4/mmm, lies 14 meV per atom below the crystal."]}, "run_times": {"this_property": ["Our DFT code, r²SCAN single point with Bader charges (4 atoms, 5,184 k-points): 69 s on 4 vCPUs (AMD EPYC)."]}}